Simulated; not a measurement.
{"formula": "MgBeO2", "space_group": "Pna2_1", "property": "elastic stiffness", "method": {"name": "r²SCAN, from the stresses under strains of about 1% with the atoms relaxed, at 0 K", "program": "dft", "known_error": "In our tests of r²SCAN on semiconductors and insulators without moments, the bulk modulus was typically 6% from the measured one (167 crystals), and the shear modulus 4%, mostly too high (57)."}, "notes": ["The constants are the independent ones, in Voigt's notation, with x along a and y in the plane of a and b.", "The first three moduli are a polycrystal's, as Hill's means of Reuss's and Voigt's bounds, and they give the sound speeds and the Debye temperature. The hydrostatic bulk modulus is a single crystal's, in the limit of zero pressure. The minimum conductivity is Cahill's estimate of what vibrations alone would carry in the same solid fully disordered, at high temperature, and isn't the crystal's.", "An elastically stable crystal can still have unstable vibrations.", "The remaining notes are on the crystal's structure and ground state.", "The gap in r²SCAN is typically 20 to 30% too narrow, by our tests."], "structure": {"cell": {"a": 5.135, "b": 6.017, "c": 4.679}, "sites": [["Mg", "4a", 0.099, 0.1213, 0], ["Be", "4a", 0.0703, 0.6247, 0.0152], ["O", "4a", 0.0468, 0.5982, 0.3634], ["O", "4a", 0.1083, 0.1504, 0.4261]], "relaxed_in": "r²SCAN", "starting_structure": "a calculated one from the Alexandria database"}, "values": {"bulk_modulus_GPa": 167, "shear_modulus_GPa": 81.2, "young_modulus_GPa": 209, "poisson_ratio": 0.29, "elastically_stable": true, "elastic_constants_GPa": {"C11": 250, "C12": 133, "C13": 103, "C22": 270, "C23": 127, "C33": 258, "C44": 104, "C55": 79.7, "C66": 90.3}, "density_g_per_cm3": 3.0, "hydrostatic_bulk_modulus_GPa": 166, "bulk_modulus_bounds_GPa": [166, 167], "shear_modulus_bounds_GPa": [79.9, 82.4], "universal_anisotropy_index": 0.16, "bulk_over_shear_modulus": 2.05, "young_moduli_along_x_y_z_GPa": [177, 175, 189], "linear_compressibilities_along_x_y_z_per_TPa": [2.26, 1.55, 2.22], "longitudinal_sound_speed_km_per_s": 9.57, "transverse_sound_speed_km_per_s": 5.2, "mean_sound_speed_km_per_s": 5.8, "debye_temperature_K": 829, "minimum_lattice_thermal_conductivity_W_per_m_K": 2.6}, "ground_state": {"method": "r²SCAN", "program": "dft", "energy_above_hull_meV_per_atom": 103, "magnetic_order": "none"}, "run_times": {"this_property": ["r²SCAN relaxation in a fixed cell for the elastic constants, 7 runs (16 atoms, 120 k-points): from 13 s (5 steps) to 18 s (4 steps) on 16 vCPUs (AMD EPYC), summing to 1.8 min."]}}